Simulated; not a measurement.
{"formula": "SnGe7Te8", "space_group": "R3m", "property": "point defect", "of": {"defect": "Gd on Sn's site"}, "method": {"name": "r²SCAN+rVV10 supercell at one k-point, searched from several starting structures in PBEsol, corrected for its size, and set against HSE06's band edges, with the energies from a larger supercell of 128 atoms at four k-points, with the 4f electrons of Gd held in the core, as many as Gd³⁺ has, but put in the valence for a final correction to the energy", "program": "VASP 6.6.1, with our DFT code for the band edges and the permittivity, and pydefect 0.10.1 for the correction", "known_error": "This sort of defect wasn't checked systematically, but donors' levels deeper than 0.1 eV were 0.4 eV from measured ones on average, and anion vacancies' 0.6 eV; any level at which the 4f shell of Gd gains or loses an electron is missing, and so is any charge that needs one; formation energies were 0.5 eV off for Schottky and Frenkel pairs, nearly all in halides, and a like calculation of neutral oxygen vacancies was 0.8 eV off; those tests had no larger supercell. The correction for Gd's 4f electrons hasn't been checked against measurement."}, "notes": ["Charges from +1 to −1 were calculated, in a supercell of 64 atoms whose images lie 12.1 Å apart. There, at one mean-value k-point, away from Γ, VASP relaxed eight defect structures with PBEsol, and then, with r²SCAN+rVV10, the best at each charge that the defect held. A relaxation stops, often at its first step in the second functional, once it is predicted to gain under 4 meV more in the first or 8 meV in the second, and that gain is counted. One that runs out of steps may have up to 50 meV left. The size correction (after Kumagai and Oba) uses a static permittivity of 34 to 93 by axis, from our DFT code's perturbation theory with r²SCAN. That functional gives this crystal a direct gap of only 0.38 eV, so the permittivity is a rough one, from a coarse k-mesh that avoids the points of high symmetry.", "Only the nearest neighbours are listed, so longer bonds may be left out.", "The remaining notes are on the crystal's structure and ground state.", "The ground state's two gaps alone don't show whether spin–orbit coupling has inverted the bands."], "caution": "The crystal's structure or ground state is in some doubt; see the notes after the results.", "structure": {"cell": {"a": 8.415, "c": 21.837}, "sites": [["Sn", "3a", 0, 0, 0], ["Ge", "3a", 0, 0, 0.4979], ["Ge", "9b", 0.1672, 0.8328, 0.3267], ["Ge", "9b", 0.1662, 0.8338, 0.8279], ["Te", "3a", 0, 0, 0.2611], ["Te", "3a", 0, 0, 0.7614], ["Te", "9b", 0.1619, 0.8381, 0.5923], ["Te", "9b", 0.1685, 0.8315, 0.0964]], "relaxed_in": "r²SCAN+rVV10", "starting_structure": "an ordered model of a disordered alloy, made by putting other elements into a structure from the Materials Project or the Crystallography Open Database and relaxing it with the learned potential PET-OMat"}, "values": {"host_band_gap_eV": 0.56, "stable_charges": [1, 0], "further_charges_may_be_stable": true, "transition_levels": [{"charges": "+1/0", "above_valence_band_eV": 0.55, "below_conduction_band_eV": 0.0, "kind": "shallow donor"}], "formation_energy_with_fermi_level_at_valence_band_top_eV": {"+1": 0.82, "0": 1.38}, "formation_energy_with_fermi_level_in_mid_gap_eV": 1.1, "growth_for_these_energies": {"favours_the_defect": "most", "chemical_potentials_from_elements_at_0_K_eV": {"Gd": -3.94, "Sn": -0.43}, "in_equilibrium_with": ["the phases into which the crystal would decompose, in its place", "elemental Ge", "solid GeTe from Alexandria", "solid GdTe₃ (structure by analogy)"]}}, "ground_state": {"method": "r²SCAN+rVV10", "program": "our DFT code", "energy_above_hull_meV_per_atom": 30, "magnetic_order": "none"}, "notes_on_the_results": {"notes": ["Aligned by the mean electrostatic potential, HSE06's valence-band top lies 0.08 eV below r²SCAN+rVV10's, and its conduction-band bottom 0.11 eV above r²SCAN+rVV10's, whose gap is 0.37 eV with the supercell's settings. These values leave out spin–orbit coupling, which narrows the ground state's gap by 0.02 eV. Unless it is said below, a deep level stays put while those edges move, so its depth changes by that edge's shift.", "With r²SCAN+rVV10, VASP also relaxed the states that the first supercell counted, and that come within 1 eV of being stable, in a larger supercell, of 128 atoms whose images lie 16.8 Å apart, and corrected them likewise. That changed their energies by +0.12 eV at +1. Those relaxations had one k-point, and the energies are from a last single point on a shifted 2×2×2 mesh, which is four k-points. In the first supercell the perfect crystal's atoms relaxed by 0.17 Å (root mean square) from the structure that gives its band edges, and in the larger by only 0.02 Å. So the first move is taken to be an artefact of that cell's one k-point, and those changes include undoing it. The search for the defect's site and structures, and for the charges that it holds, was made in the first cell, so a lower site or state may have been missed, and the bond lengths that are given here are rough. The results include those changes, while the structures and the energy of any state that wasn't run there are the first cell's. Counting from the valence-band top, the first cell alone gave (+1/0) shallow, under 0.01 eV from the conduction-band bottom by a hydrogen-like model. A still larger cell might move the formation energy by up to as much again, either way.", "The structure changes from the first supercell to the larger, by about 0.3 Å at a charge of +1. That is partly because the crystal's own move is undone. The energy at such a charge is the larger cell's, while any structure that is described for it is the first cell's, which a larger crystal may not have.", "The level (+1/0) is shallow: no deeper state of its electron was found by a search that began in PBEsol, and a hydrogen-like model with a calculated band mass of 0.25 free-electron masses binds it by under 0.01 eV.", "At a charge of +1, it has 6 Te at 3.05 to 3.12 Å, where Sn had 6 Te at 2.98 to 3.23 Å, and lies 0.3 Å off the site.", "These energies put the crystal 30 meV per atom above its competing phases of other formulas, which is within the functional's error, so it is taken as level with them, which narrows the chemical potentials' range or fixes them.", "The 4f electrons of Gd are held in the core, so any band edge, level or trapping that they would bring is left out. But the competing phases have those electrons in the valence. So VASP repeated the finished first supercell that way at a charge of +1, with the atoms held and seven more unpaired electrons, and likewise the ferromagnetic metal. That moved the formation energy by +0.16 eV at +1, which the energies here include. The change at +1 is taken to hold at a charge of 0 too, where Gd's own state is much the same. At a charge of −1 each of the search's usual starting structures that settled in PBEsol left the extra electrons in its conduction band, which lies too low, or just below it, in an orbital that reaches far from the defect. In the perfect supercell, the best of nine other k-points puts the lowest empty level 0.79 eV higher than the usual one does. So four distorted starting structures were relaxed again at that k-point, whose total energies can't be set against the usual one's. None gave a settled structure with those electrons localised below the usual k-point's conduction band. A DX centre isn't ruled out.", "The remaining notes are on the crystal's structure and ground state.", "In r²SCAN+rVV10, a gap as narrow as this crystal's is often half the real one, or less."]}, "run_times": {"this_property": ["Our DFT code, r²SCAN single point, 2 runs (16 atoms): 9 s (3×3×3 k-mesh) and 27 s (108 k-points) on 4 vCPUs (Intel Xeon 6975P-C).", "Our DFT code, r²SCAN single point with band energies, 4 runs (16 atoms): from 13 s (4×4×4 k-mesh, bands at 3 k-points) to 1.9 min (4×4×4 k-mesh, bands at 50 k-points) on 4 vCPUs, summing to 3.2 min.", "Our DFT code, HSE06 single point with band energies (16 atoms, 50 k-points, bands at 3 k-points): 4.4 min on 16 vCPUs (AMD EPYC).", "Our DFT code, r²SCAN DFPT permittivity and Born charges with their ground state (16 atoms, 25 k-points): 4.3 min on 16 vCPUs (AMD EPYC).", "Our DFT code, r²SCAN DFPT Γ-point phonons with their ground state (16 atoms, 25 k-points): 29 min on 16 vCPUs (AMD EPYC).", "pydefect, finite-size charge corrections, 9 runs: 2 to 5 s each on 4 vCPUs (AMD EPYC), summing to 25 s.", "Its runs, timed or not, include those on the perfect crystal, and any on an element, but not those behind its hull of competing phases."]}}